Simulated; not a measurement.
{"formula": "HfRhIn5", "space_group": "P4/mmm", "property": "electric field gradients and quadrupole couplings", "method": {"name": "r²SCAN", "program": "dft", "known_error": "In our tests on 74 crystals, 83 quadrupole couplings of various elements lay typically 10% from the measured ones, and within 25% four times in five, though small ones can be far off."}, "notes": ["The gradients are for atoms at rest. Vzz is the tensor's principal value of largest size. A coupling is the size of eQVzz/h, for the isotope's tabulated quadrupole moment Q (Stone, IAEA, INDC(NDS)-0833, 2021). A site's number counts its element's sites in the structure's order.", "Spin–orbit coupling is left out, which can move the gradients at and beside Hf and In. In our tests it moved some heavy elements' by next to nothing, and Bi's in Bi₂Se₃ by over half."], "caution": "Some of these results are doubtful; see the notes after them.", "structure": {"cell": {"a": 4.563, "c": 7.239}, "sites": [["Hf", "1a", 0, 0, 0], ["Rh", "1b", 0, 0, 0.5], ["In", "1c", 0.5, 0.5, 0], ["In", "4i", 0, 0.5, 0.2932]], "relaxed_in": "r²SCAN", "starting_structure": "a calculated one from the Alexandria database"}, "values": {"sites": {"Hf": {"Vzz_1e21_V_per_m2": -6.87, "asymmetry": 0.0, "isotope": "177Hf", "quadrupole_coupling_size_MHz": 560, "highest_NQR_line_MHz": 120}, "Rh": {"Vzz_1e21_V_per_m2": 0.71, "asymmetry": 0.0}, "In1": {"Vzz_1e21_V_per_m2": 7.55, "asymmetry": 0.0, "Vzz_axis": "along c", "isotope": "115In", "quadrupole_coupling_size_MHz": 141, "highest_NQR_line_MHz": 23.5}, "In2": {"Vzz_1e21_V_per_m2": 19.6, "asymmetry": 0.47, "Vzz_axis": "at right angles to c", "isotope": "115In", "quadrupole_coupling_size_MHz": 365, "highest_NQR_line_MHz": 59.7}}}, "ground_state": {"method": "r²SCAN", "program": "dft", "energy_above_hull_meV_per_atom": 51, "magnetic_order": "none"}, "notes_on_the_results": {"notes": ["By Löwdin's projections, In1's p orbital along the axis of Vzz holds 0.65 electrons, and the two across it 0.77 each on average; In2's p orbital along the axis of Vzz holds 0.53 electrons, and the two across it 0.76 each on average. These counts move charge from anions to cations, so they compare only between sites with like neighbours, and to about 0.03 electron. In our tests such counts followed large changes of a gradient, but not always those of about 10%.", "At Hf and Rh, a coarser mesh of k-points may change the gradient by up to a quarter, or by 0.04 × 10²¹ V/m² where it is small."]}, "run_times": {"this_property": ["r²SCAN single point with electric field gradients (7 atoms, 2,592 k-points): 10 s on 16 vCPUs (AMD EPYC).", "r²SCAN single point with electric field gradients (7 atoms, 1,176 k-points): 28 s on 4 vCPUs (Intel Xeon).", "r²SCAN single point (7 atoms, 576 k-points): 19 s on 4 vCPUs (AMD EPYC).", "Together these used 5.8 vCPU-minutes."]}}